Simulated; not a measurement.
{"formula": "Bi2OSe2", "space_group": "Cmc2_1", "property": "Seebeck coefficient against doping and temperature", "of": {"carriers": "electrons"}, "method": {"name": "Boltzmann equation at a constant relaxation time, on HSE06's bands with spin–orbit coupling, as our own script fitted them to its levels and r²SCAN's", "program": "The DFT code and BoltzTraP2 26.3.1", "known_error": "In our tests on 16 doped crystals with gaps under 1 eV in r²SCAN, it missed 66 measured coefficients by 20 μV/K in the median, and nine in ten by under 70."}, "notes": ["BoltzTraP2 interpolated the bands from 232 k-points that symmetry leaves distinct, and misses further points near the edges by about 2 meV.", "Each mass is that of one parabolic band with as many electrons and the same conductivity or Seebeck coefficient. Those are of the electrons alone, and count the undoped crystal's own among them.", "The values without an axis are for grains of all orientations side by side.", "While one sign of carrier conducts, the coefficient depends on how the relaxation time changes with energy, and not on its length. The second set of values has scattering in proportion to the density of states, which in doped crystals missed measurements by more, nearly always falling short, and sometimes had the wrong sign.", "Doping only moves the Fermi level in the static crystal's bands, which is crude at 10²¹ per cm³. Phonon drag and polarons are left out, and whether the crystal can be so doped or so heated isn't calculated.", "The remaining notes are on the crystal's structure and ground state.", "Without spin–orbit coupling, the gap in r²SCAN+rVV10 of a compound of Pb, Bi or Po can be far wider than the real one, as it is in PbTe and Bi₂Te₃.", "With spin–orbit coupling a gap in r²SCAN+rVV10 is usually too narrow, so it needn't be nearer the real one than the gap without."], "caution": "Some of these results are doubtful; see the notes after them.", "structure": {"cell": {"a": 3.993, "b": 15.716, "c": 7.801}, "sites": [["Bi", "4a", 0, 0.0568, 0], ["Bi", "4a", 0, 0.3316, 0.1551], ["O", "4a", 0, 0.1012, 0.7345], ["Se", "4a", 0, 0.2946, 0.5158], ["Se", "4a", 0, 0.4493, 0.8673]], "relaxed_in": "r²SCAN+rVV10", "starting_structure": "a calculated one from the Alexandria database"}, "values": {"net_doping_per_cm3": [1e+18, 1e+19, 1e+20, 1e+21], "seebeck_coefficient_microvolt_per_K": {"300 K": [-309, -135, -40, null], "600 K": [-406, -218, -85, null], "900 K": [-427, -285, -138, null]}, "seebeck_coefficient_with_scattering_by_density_of_states_microvolt_per_K": {"300 K": [-252, -88, -3, null], "600 K": [-341, -154, -16, null], "900 K": [-383, -204, -41, null]}, "seebeck_coefficient_by_axis_microvolt_per_K": {"a": {"300 K": [-311, -137, -42, null], "600 K": [-410, -222, -90, null], "900 K": [-442, -290, -142, null]}, "b": {"300 K": [-309, -136, -42, null], "600 K": [-409, -221, -86, null], "900 K": [-435, -287, -137, null]}, "c": {"300 K": [-305, -130, -33, null], "600 K": [-397, -208, -76, null], "900 K": [-393, -274, -132, null]}}, "conductivity_over_relaxation_time_1e18_per_ohm_m_s": {"300 K": [0.11, 1.1, 7.7, null], "600 K": [0.099, 0.95, 7.2, null], "900 K": [0.095, 0.81, 6.4, null]}, "conductivity_over_relaxation_time_by_axis_1e18_per_ohm_m_s": {"a": {"300 K": [0.12, 1.2, 9.0, null], "600 K": [0.11, 1.1, 8.5, null], "900 K": [0.11, 0.94, 7.6, null]}, "b": {"300 K": [0.12, 1.2, 9.0, null], "600 K": [0.11, 1.1, 8.3, null], "900 K": [0.11, 0.92, 7.3, null]}, "c": {"300 K": [0.091, 0.85, 5.2, null], "600 K": [0.077, 0.73, 4.8, null], "900 K": [0.071, 0.59, 4.3, null]}}, "undoped_seebeck_coefficient_microvolt_per_K": {"600 K": -288, "900 K": -213}, "undoped_seebeck_coefficient_with_scattering_by_density_of_states_microvolt_per_K": {"600 K": -630, "900 K": -433}, "undoped_seebeck_coefficient_by_axis_microvolt_per_K": {"a": {"600 K": -364, "900 K": -285}, "b": {"600 K": -330, "900 K": -254}, "c": {"600 K": -144, "900 K": -71}}, "undoped_conductivity_over_relaxation_time_1e18_per_ohm_m_s": {"600 K": 0.0015, "900 K": 0.038}, "undoped_conductivity_over_relaxation_time_by_axis_1e18_per_ohm_m_s": {"a": {"600 K": 0.0016, "900 K": 0.04}, "b": {"600 K": 0.0016, "900 K": 0.041}, "c": {"600 K": 0.0013, "900 K": 0.032}}, "undoped_carriers_of_each_sign_per_cm3": {"600 K": 1.1e+16, "900 K": 3.3e+17}, "fermi_level_above_the_conduction_band_bottom_eV": {"300 K": [-0.02, 0.06, 0.26, null], "600 K": [-0.11, 0.02, 0.24, null], "900 K": [-0.22, -0.04, 0.2, null]}, "conductivity_mass_in_electron_masses": {"300 K": [0.25, 0.27, 0.36, null], "600 K": [0.28, 0.3, 0.39, null], "900 K": [0.34, 0.35, 0.44, null]}, "seebeck_mass_in_electron_masses": {"300 K": [0.24, 0.24, 0.29, null], "600 K": [0.25, 0.26, 0.32, null], "900 K": [0.29, 0.3, 0.39, null]}, "highest_power_factor_over_relaxation_time_1e10_W_per_m_K2_s": {"300 K": 2.6, "600 K": 13, "900 K": 26}, "doping_at_that_power_factor_per_cm3": {"300 K": 5e+20, "600 K": 6e+20, "900 K": 8e+20}, "seebeck_coefficient_at_that_power_factor_microvolt_per_K": {"300 K": -34, "600 K": -72, "900 K": -97}, "with_a_coefficient_of_at_least_100_microvolt_per_K": {"highest_power_factor_over_relaxation_time_1e10_W_per_m_K2_s": {"300 K": 1.9, "600 K": 5.4, "900 K": 24}, "doping_at_that_power_factor_per_cm3": {"300 K": 1e+19, "600 K": 4e+19, "900 K": 7e+20}, "seebeck_coefficient_at_that_power_factor_microvolt_per_K": {"300 K": -132, "600 K": -128, "900 K": -100}}, "gap_of_these_bands_eV": 0.79}, "ground_state": {"method": "r²SCAN+rVV10", "program": "dft", "energy_above_hull_meV_per_atom": 70, "magnetic_order": "none"}, "notes_on_the_results": {"notes": ["The bands are r²SCAN's, corrected by a fit to HSE06's own levels at 42 k-points. Near the edges the fit misses a point that is left out of it by about 3 meV, on average.", "The bands have a gap of 0.79 eV, against a gap of 0.60 eV in r²SCAN with spin–orbit coupling.", "Within 0.3 eV of their bottom, the conduction bands have minima at a point near k = (0, 0.56, 0) (2 valleys, in one spin–orbit branch). Here k is in the reciprocal axes of the conventional cell. Valleys with a barrier of under 15 meV between them count as one. Where the coupling parts the spins, a valley that is named for a point may lie beside it.", "The undoped crystal's own electrons and holes change the coefficient by 10 μV/K or more up to 10¹⁸ per cm³ at 900 K, and the second set's often at heavier doping and lower temperature too. Those values hang on the gap, and on giving electrons and holes the same relaxation time.", "The undoped values hang on the gap, and the coefficient above all on the assumption that electrons and holes have the same relaxation time. At 600 K they hold only for a perfect crystal, since a real one's defects can outnumber so few carriers. At 300 K the gap is too wide for the sums to give them.", "A null Seebeck coefficient at one doping is where the Fermi level would lie over 0.5 eV beyond the gap, which wasn't calculated.", "The highest power factor is sought among the dopings of 10¹⁷ to 10²¹ per cm³ that give the coefficient the carriers' own sign, and leave the Fermi level within 0.5 eV of the gap. At 300, 600 and 900 K it is still rising at one of those limits. At 300, 600 and 900 K its coefficient is under 100 μV/K in size, so the carriers' own conduction of heat would leave a poor thermoelectric.", "The remaining notes are on the crystal's structure and ground state.", "Another structure of this formula, one from the Materials Project in space group P4/nmm, lies 37 meV per atom below the crystal."]}, "run_times": {"this_property": ["r²SCAN single point, 2 runs (10 atoms): 11 s (40 k-points) and 24 s (160 k-points) on 4 vCPUs (AMD EPYC).", "r²SCAN single point with band energies, 2 runs (10 atoms, 40 k-points): 15 s (bands at 16 k-points) and 35 s (bands at 88 k-points) on 4 vCPUs (AMD EPYC).", "r²SCAN+SOC single point with band energies, 6 runs (10 atoms, 40 k-points): from 14 s (bands at 12 k-points) to 55 s (bands at 104 k-points) on 16 vCPUs (AMD EPYC), summing to 2.9 min.", "r²SCAN+SOC single point with band energies (10 atoms, 40 k-points, bands at 4 k-points): 32 s on 4 vCPUs (AMD EPYC).", "Gaussian-process model of a hybrid's correction to the bands, 3 runs: 1 to 3 s each on 4 vCPUs (AMD EPYC), summing to 6 s.", "HSE06+SOC single point with band energies, 4 runs (10 atoms, 36 k-points, light settings): from 1.8 min (bands at 9 k-points) to 2.2 min (bands at 6 k-points) on 32 vCPUs (AMD EPYC), summing to 8.0 min.", "BoltzTraP2, band interpolation and Boltzmann transport (10 atoms, 14 bands, 232 irreducible k-points): 4 s on 4 vCPUs (AMD EPYC).", "BoltzTraP2, band interpolation and search for valleys (10 atoms, 14 bands, 232 irreducible k-points): 3 s on 4 vCPUs (AMD EPYC).", "Together these used 5.2 vCPU-hours."]}}